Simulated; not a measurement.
{"material": "amorphous Sc₀.₉Ga₀.₁O₁.₅ on 4H-SiC", "family": "amorphous insulators on GaN and silicon carbide", "design": {"channel": "4H-SiC", "host": "Sc", "guest": "Ga", "share": 0.1, "nitrogen": 0}, "what": "one periodic stack of amorphous Sc₀.₉Ga₀.₁O₁.₅ and 4H-SiC(0001), with two interfaces", "formula": "Ga4Sc36C120H24O72Si120", "method": "Quenched from the melt with the learned potential PET-MAD, and partly relaxed in r²SCAN with the channel's inner planes held. The barriers use this stack's line-up, HSE06 edges for the channel, and dielectric-dependent PBE0 edges for the vibrating glass. The channel is two mirrored halves, whose backs are capped with hydrogen and face each other across a gap.", "check_against_measurements": {"summary": "Barriers for holes were compared with 18 photoemission values from three groups, mostly of simple oxides on GaN. A change of insulator within one group's values was 0.63 eV off, against 1.03 eV for predicting no change, but among the metal oxides alone it was hardly better than predicting no change. Barriers for electrons failed the same check (1.6 eV off, no better than no change), and oxynitrides, the interface's own dipole and the other properties are unchecked.", "properties": {"barrier for holes": {"bar": "missed, with an error in a change of 0.63 eV, where 0.5 was allowed and predicting no change gives 1.03", "least_change_taken_as_resolved": "0.65 eV"}}, "failed": {"barrier for electrons": "an error in a change of 1.63 eV, against a bar of 0.50 and 1.60 for predicting no change"}}, "known_limit": "Against 12 measured cases on GaN and SiC, ten of this method's conduction edges were within about 0.8 eV, as often high as low. MgO's was about 3 eV too low, and that of an oxide of Al and Ti 1.5 eV too high. So a change in the barrier for electrons between insulators was no better than predicting none.", "caveats": ["By our own rule, a cell is partly crystallised if its cations' strongest Bragg peak is over half a perfect crystal's. Glassy ones have 0.15 to 0.4 of it, and some lie between.", "The hybrid's gaps of these glasses can miss those of real films by about 2 eV either way. Silica's is 9.9 eV against a measured 8.9 (Afanas'ev and Stesmans, 2000), and MgO's barriers on GaN are 2.3 eV for holes and 0.1 for electrons, against a measured 1.2 and 2.8 (Supardan and colleagues, 2019)."], "quench_ps": 13.8, "partly_crystallised": false, "strongest_bragg_peak_of_the_cations": 0.33, "barriers_ev": {"electrons": 0.619, "holes": 2.154}, "r2scan_gap_at_one_k_point_ev": 2.194, "largest_force_left_ev_angstrom": 0.11, "structure_from_learned_potential": {"lattice_angstrom": [[9.228, 5.328, 0.0], [-9.228, 5.328, 0.0], [0.0, 0.0, 43.725]], "sites_fractional": [["Si", 0.0, 0.5005, 0.6264], ["Si", 0.1692, 0.8355, 0.6267], ["Si", 0.0027, 0.0014, 0.6265], ["Si", 0.1683, 0.3351, 0.6267], ["Si", 0.3328, 0.6658, 0.6268], ["Si", 0.3363, 0.1695, 0.6278], ["Si", 0.5008, 0.4996, 0.6274], ["Si", 0.6679, 0.8331, 0.6255], ["Si", 0.5021, 0.9988, 0.6265], ["Si", 0.6658, 0.3326, 0.6259], ["Si", 0.8359, 0.6663, 0.6257], ["Si", 0.8342, 0.1667, 0.6259], ["C", 0.1667, 0.6675, 0.6125], ["C", 0.3357, 0.0017, 0.6131], ["C", 0.1687, 0.1683, 0.6127], ["C", 0.334, 0.5006, 0.6125], ["C", 0.4999, 0.8315, 0.6121], ["C", 0.5001, 0.3335, 0.6121], ["C", 0.6682, 0.6663, 0.6124], ["C", 0.8355, 0.0008, 0.612], ["C", 0.6674, 0.1653, 0.612], ["C", 0.8344, 0.4997, 0.6118], ["C", 0.0029, 0.835, 0.6122], ["C", 0.0008, 0.3341, 0.6125], ["Si", 0.1665, 0.6668, 0.5692], ["Si", 0.3338, 0.0005, 0.5695], ["Si", 0.1672, 0.1671, 0.5694], ["Si", 0.3334, 0.5, 0.5693], ["Si", 0.4997, 0.8328, 0.5691], ["Si", 0.4996, 0.3332, 0.5693], ["Si", 0.6666, 0.6662, 0.5692], ["Si", 0.8338, 0.0003, 0.5689], ["Si", 0.6665, 0.1662, 0.569], ["Si", 0.8335, 0.4999, 0.5689], ["Si", 0.0007, 0.8338, 0.5691], ["Si", 0.0001, 0.3335, 0.5691], ["C", 0.1667, 0.5, 0.5549], ["C", 0.3333, 0.8333, 0.5549], ["C", 0.1667, 1.0, 0.5549], ["C", 0.3333, 0.3333, 0.5549], ["C", 0.5, 0.6667, 0.5549], ["C", 0.5, 0.1667, 0.5549], ["C", 0.6667, 0.5, 0.5549], ["C", 0.8333, 0.8333, 0.5549], ["C", 0.6667, 1.0, 0.5549], ["C", 0.8333, 0.3333, 0.5549], ["C", 0.0, 0.6667, 0.5549], ["C", 0.0, 0.1667, 0.5549], ["Si", 0.1667, 0.5, 0.5116], ["Si", 0.3333, 0.8333, 0.5116], ["Si", 0.1667, 1.0, 0.5116], ["Si", 0.3333, 0.3333, 0.5116], ["Si", 0.5, 0.6667, 0.5116], ["Si", 0.5, 0.1667, 0.5116], ["Si", 0.6667, 0.5, 0.5116], ["Si", 0.8333, 0.8333, 0.5116], ["Si", 0.6667, 1.0, 0.5116], ["Si", 0.8333, 0.3333, 0.5116], ["Si", 0.0, 0.6667, 0.5116], ["Si", 0.0, 0.1667, 0.5116], ["C", 0.1667, 0.6667, 0.4971], ["C", 0.3333, 0.0, 0.4971], ["C", 0.1667, 0.1667, 0.4971], ["C", 0.3333, 0.5, 0.4971], ["C", 0.5, 0.8333, 0.4971], ["C", 0.5, 0.3333, 0.4971], ["C", 0.6667, 0.6667, 0.4971], ["C", 0.8333, 0.0, 0.4971], ["C", 0.6667, 0.1667, 0.4971], ["C", 0.8333, 0.5, 0.4971], ["C", 0.0, 0.8333, 0.4971], ["C", 0.0, 0.3333, 0.4971], ["Si", 0.1667, 0.6667, 0.454], ["Si", 0.3333, 0.0, 0.454], ["Si", 0.1667, 0.1667, 0.454], ["Si", 0.3333, 0.5, 0.454], ["Si", 0.5, 0.8333, 0.454], ["Si", 0.5, 0.3333, 0.454], ["Si", 0.6667, 0.6667, 0.454], ["Si", 0.8333, 0.0, 0.454], ["Si", 0.6667, 0.1667, 0.454], ["Si", 0.8333, 0.5, 0.454], ["Si", 0.0, 0.8333, 0.454], ["Si", 0.0, 0.3333, 0.454], ["C", 1.0, 0.5, 0.4397], ["C", 0.1667, 0.8333, 0.4397], ["C", 0.0, 0.0, 0.4397], ["C", 0.1667, 0.3333, 0.4397], ["C", 0.3333, 0.6667, 0.4397], ["C", 0.3333, 0.1667, 0.4397], ["C", 0.5, 0.5, 0.4397], ["C", 0.6667, 0.8333, 0.4397], ["C", 0.5, 1.0, 0.4397], ["C", 0.6667, 0.3333, 0.4397], ["C", 0.8333, 0.6667, 0.4397], ["C", 0.8333, 0.1667, 0.4397], ["Si", 1.0, 0.5, 0.3964], ["Si", 0.1667, 0.8333, 0.3964], ["Si", 0.0, 0.0, 0.3964], ["Si", 0.1667, 0.3333, 0.3964], ["Si", 0.3333, 0.6667, 0.3964], ["Si", 0.3333, 0.1667, 0.3964], ["Si", 0.5, 0.5, 0.3964], ["Si", 0.6667, 0.8333, 0.3964], ["Si", 0.5, 1.0, 0.3964], ["Si", 0.6667, 0.3333, 0.3964], ["Si", 0.8333, 0.6667, 0.3964], ["Si", 0.8333, 0.1667, 0.3964], ["C", 0.1667, 0.6667, 0.382], ["C", 0.3333, 0.0, 0.382], ["C", 0.1667, 0.1667, 0.382], ["C", 0.3333, 0.5, 0.382], ["C", 0.5, 0.8333, 0.382], ["C", 0.5, 0.3333, 0.382], ["C", 0.6667, 0.6667, 0.382], ["C", 0.8333, 0.0, 0.382], ["C", 0.6667, 0.1667, 0.382], ["C", 0.8333, 0.5, 0.382], ["C", 0.0, 0.8333, 0.382], ["C", 0.0, 0.3333, 0.382], ["H", 0.1667, 0.6667, 0.3575], ["H", 0.3333, 0.0, 0.3575], ["H", 0.1667, 0.1667, 0.3575], ["H", 0.3333, 0.5, 0.3575], ["H", 0.5, 0.8333, 0.3575], ["H", 0.5, 0.3333, 0.3575], ["H", 0.6667, 0.6667, 0.3575], ["H", 0.8333, 0.0, 0.3575], ["H", 0.6667, 0.1667, 0.3575], ["H", 0.8333, 0.5, 0.3575], ["H", 0.0, 0.8333, 0.3575], ["H", 0.0, 0.3333, 0.3575], ["Si", 0.0001, 0.5026, 0.0001], ["Si", 0.167, 0.8391, 0.9993], ["Si", 0.9979, 0.9994, 0.9975], ["Si", 0.1659, 0.333, 0.9992], ["Si", 0.3292, 0.669, 0.0008], ["Si", 0.3338, 0.1731, 0.9989], ["Si", 0.4985, 0.5049, 0.0006], ["Si", 0.6663, 0.8349, 0.9995], ["Si", 0.499, 0.0062, 0.998], ["Si", 0.6666, 0.3374, 0.9982], ["Si", 0.8367, 0.6676, 0.0001], ["Si", 0.8306, 0.1691, 0.9994], ["C", 0.165, 0.6706, 0.0142], ["C", 0.3338, 0.0047, 0.0135], ["C", 0.1647, 0.1665, 0.0134], ["C", 0.3312, 0.5024, 0.0143], ["C", 0.4994, 0.8371, 0.0129], ["C", 0.5009, 0.3385, 0.0136], ["C", 0.6674, 0.6695, 0.0142], ["C", 0.8318, 0.0019, 0.0131], ["C", 0.6649, 0.1696, 0.0135], ["C", 0.833, 0.4997, 0.0141], ["C", 0.0012, 0.8364, 0.0142], ["C", 0.9991, 0.3346, 0.0139], ["Si", 0.1661, 0.6674, 0.0576], ["Si", 0.3334, 0.0009, 0.057], ["Si", 0.166, 0.1661, 0.0569], ["Si", 0.3328, 0.5001, 0.0576], ["Si", 0.5002, 0.8345, 0.0571], ["Si", 0.5003, 0.3342, 0.0572], ["Si", 0.6669, 0.6673, 0.0575], ["Si", 0.8332, 0.0003, 0.057], ["Si", 0.6662, 0.1672, 0.0571], ["Si", 0.833, 0.4995, 0.0574], ["Si", 0.0006, 0.8344, 0.0573], ["Si", 0.9997, 0.3333, 0.0573], ["C", 0.1667, 0.5, 0.0719], ["C", 0.3333, 0.8333, 0.0719], ["C", 0.1667, 1.0, 0.0719], ["C", 0.3333, 0.3333, 0.0719], ["C", 0.5, 0.6667, 0.0719], ["C", 0.5, 0.1667, 0.0719], ["C", 0.6667, 0.5, 0.0719], ["C", 0.8333, 0.8333, 0.0719], ["C", 0.6667, 1.0, 0.0719], ["C", 0.8333, 0.3333, 0.0719], ["C", 0.0, 0.6667, 0.0719], ["C", 0.0, 0.1667, 0.0719], ["Si", 0.1667, 0.5, 0.1152], ["Si", 0.3333, 0.8333, 0.1152], ["Si", 0.1667, 1.0, 0.1152], ["Si", 0.3333, 0.3333, 0.1152], ["Si", 0.5, 0.6667, 0.1152], ["Si", 0.5, 0.1667, 0.1152], ["Si", 0.6667, 0.5, 0.1152], ["Si", 0.8333, 0.8333, 0.1152], ["Si", 0.6667, 1.0, 0.1152], ["Si", 0.8333, 0.3333, 0.1152], ["Si", 0.0, 0.6667, 0.1152], ["Si", 0.0, 0.1667, 0.1152], ["C", 0.1667, 0.6667, 0.1296], ["C", 0.3333, 0.0, 0.1296], ["C", 0.1667, 0.1667, 0.1296], ["C", 0.3333, 0.5, 0.1296], ["C", 0.5, 0.8333, 0.1296], ["C", 0.5, 0.3333, 0.1296], ["C", 0.6667, 0.6667, 0.1296], ["C", 0.8333, 0.0, 0.1296], ["C", 0.6667, 0.1667, 0.1296], ["C", 0.8333, 0.5, 0.1296], ["C", 0.0, 0.8333, 0.1296], ["C", 0.0, 0.3333, 0.1296], ["Si", 0.1667, 0.6667, 0.1728], ["Si", 0.3333, 0.0, 0.1728], ["Si", 0.1667, 0.1667, 0.1728], ["Si", 0.3333, 0.5, 0.1728], ["Si", 0.5, 0.8333, 0.1728], ["Si", 0.5, 0.3333, 0.1728], ["Si", 0.6667, 0.6667, 0.1728], ["Si", 0.8333, 0.0, 0.1728], ["Si", 0.6667, 0.1667, 0.1728], ["Si", 0.8333, 0.5, 0.1728], ["Si", 0.0, 0.8333, 0.1728], ["Si", 0.0, 0.3333, 0.1728], ["C", 1.0, 0.5, 0.187], ["C", 0.1667, 0.8333, 0.187], ["C", 0.0, 0.0, 0.187], ["C", 0.1667, 0.3333, 0.187], ["C", 0.3333, 0.6667, 0.187], ["C", 0.3333, 0.1667, 0.187], ["C", 0.5, 0.5, 0.187], ["C", 0.6667, 0.8333, 0.187], ["C", 0.5, 1.0, 0.187], ["C", 0.6667, 0.3333, 0.187], ["C", 0.8333, 0.6667, 0.187], ["C", 0.8333, 0.1667, 0.187], ["Si", 1.0, 0.5, 0.2303], ["Si", 0.1667, 0.8333, 0.2303], ["Si", 0.0, 0.0, 0.2303], ["Si", 0.1667, 0.3333, 0.2303], ["Si", 0.3333, 0.6667, 0.2303], ["Si", 0.3333, 0.1667, 0.2303], ["Si", 0.5, 0.5, 0.2303], ["Si", 0.6667, 0.8333, 0.2303], ["Si", 0.5, 1.0, 0.2303], ["Si", 0.6667, 0.3333, 0.2303], ["Si", 0.8333, 0.6667, 0.2303], ["Si", 0.8333, 0.1667, 0.2303], ["C", 0.1667, 0.6667, 0.2448], ["C", 0.3333, 0.0, 0.2448], ["C", 0.1667, 0.1667, 0.2448], ["C", 0.3333, 0.5, 0.2448], ["C", 0.5, 0.8333, 0.2448], ["C", 0.5, 0.3333, 0.2448], ["C", 0.6667, 0.6667, 0.2448], ["C", 0.8333, 0.0, 0.2448], ["C", 0.6667, 0.1667, 0.2448], ["C", 0.8333, 0.5, 0.2448], ["C", 0.0, 0.8333, 0.2448], ["C", 0.0, 0.3333, 0.2448], ["H", 0.1667, 0.6667, 0.2692], ["H", 0.3333, 0.0, 0.2692], ["H", 0.1667, 0.1667, 0.2692], ["H", 0.3333, 0.5, 0.2692], ["H", 0.5, 0.8333, 0.2692], ["H", 0.5, 0.3333, 0.2692], ["H", 0.6667, 0.6667, 0.2692], ["H", 0.8333, 0.0, 0.2692], ["H", 0.6667, 0.1667, 0.2692], ["H", 0.8333, 0.5, 0.2692], ["H", 0.0, 0.8333, 0.2692], ["H", 0.0, 0.3333, 0.2692], ["O", 0.7551, 0.7706, 0.8317], ["O", 0.6342, 0.0297, 0.897], ["Sc", 0.664, 0.3838, 0.8258], ["Sc", 0.1756, 0.5016, 0.6949], ["O", 0.5808, 0.4597, 0.7889], ["Sc", 0.199, 0.8204, 0.7614], ["O", 0.1617, 0.3307, 0.9621], ["Sc", 0.5602, 0.6136, 0.8174], ["O", 0.2001, 0.1837, 0.8432], ["O", 0.1428, 0.4972, 0.9071], ["O", 0.5921, 0.4935, 0.8494], ["Sc", 0.3434, 0.8347, 0.6932], ["O", 0.4283, 0.6588, 0.8449], ["O", 0.6694, 0.3287, 0.6624], ["O", 0.3172, 0.965, 0.7236], ["O", 0.8265, 0.1793, 0.9615], ["O", 0.0043, 0.002, 0.6642], ["O", 0.8447, 0.4978, 0.7176], ["O", 0.5, 0.0209, 0.96], ["Sc", 0.9693, 0.7617, 0.811], ["O", 0.3623, 0.5684, 0.7833], ["O", 0.0442, 0.8864, 0.8472], ["O", 0.0137, 0.5082, 0.962], ["O", 0.9987, 0.4999, 0.6647], ["O", 0.4918, 0.5158, 0.9624], ["Sc", 0.3914, 0.3557, 0.6973], ["O", 0.8825, 0.7135, 0.7692], ["Sc", 0.5413, 0.0181, 0.7529], ["Sc", 0.0235, 0.0315, 0.8715], ["Sc", 0.1681, 0.8453, 0.8758], ["O", 0.4948, 0.1452, 0.7777], ["O", 0.3714, 0.3808, 0.8976], ["O", 0.8492, 0.6729, 0.663], ["Sc", 0.011, 0.1662, 0.6944], ["O", 0.1004, 0.6602, 0.7934], ["O", 0.1707, 0.6708, 0.7169], ["O", 0.2128, 0.0397, 0.8948], ["Sc", 0.997, 0.666, 0.6949], ["Sc", 0.5021, 0.6832, 0.7466], ["O", 0.6583, 0.82, 0.9607], ["O", 0.1864, 0.1851, 0.7141], ["Sc", 0.974, 0.4752, 0.8779], ["Sc", 0.3736, 0.2262, 0.8729], ["O", 0.8873, 0.0893, 0.8512], ["Sc", 0.7303, 0.5225, 0.7516], ["Ga", 0.7627, 0.1484, 0.867], ["O", 0.3326, 0.1711, 0.6653], ["O", 0.3191, 0.664, 0.6643], ["Sc", 0.2872, 0.674, 0.8158], ["Sc", 0.4765, 0.8552, 0.8773], ["Sc", 0.967, 0.4581, 0.8113], ["Sc", 0.8406, 0.8678, 0.7563], ["Sc", 0.8077, 0.332, 0.6911], ["Sc", 0.7635, 0.9643, 0.815], ["Sc", 0.3118, 0.5126, 0.8811], ["Sc", 0.8078, 0.8009, 0.6909], ["Sc", 0.1872, 0.0126, 0.697], ["O", 0.3109, 0.843, 0.8447], ["Sc", 0.6726, 0.9961, 0.6921], ["O", 0.3278, 0.4948, 0.7223], ["Sc", 0.4406, 0.0169, 0.8174], ["O", 0.8393, 0.9868, 0.7148], ["O", 0.3152, 0.8508, 0.9067], ["O", 0.956, 0.9999, 0.7912], ["O", 0.2647, 0.2442, 0.7781], ["O", 0.1796, 0.8448, 0.9612], ["O", 0.8737, 0.8629, 0.8948], ["O", 0.3271, 0.6714, 0.9625], ["O", 0.6911, 0.1618, 0.7198], ["O", 0.6487, 0.7893, 0.7796], ["O", 0.3433, 0.1848, 0.9616], ["Ga", 0.4489, 0.2834, 0.7691], ["O", 0.9795, 0.9806, 0.9607], ["O", 0.5108, 0.8511, 0.7205], ["O", 0.5053, 0.9843, 0.664], ["O", 0.4598, 0.6883, 0.9041], ["O", 0.835, 0.1663, 0.6641], ["O", 0.032, 0.3521, 0.7818], ["O", 0.175, 0.8395, 0.665], ["O", 0.6632, 0.338, 0.9604], ["O", 0.5196, 0.3615, 0.7309], ["O", 0.1633, 0.3388, 0.6645], ["O", 0.1853, 0.9485, 0.7923], ["Sc", 0.3296, 0.0316, 0.934], ["O", 0.1273, 0.5135, 0.8442], ["Sc", 0.0106, 0.3403, 0.94], ["Sc", 0.782, 0.6673, 0.8716], ["O", 0.6773, 0.8421, 0.663], ["O", 0.5053, 0.2101, 0.9092], ["O", 0.7963, 0.3979, 0.7803], ["O", 0.6017, 0.9897, 0.837], ["O", 0.8583, 0.291, 0.9033], ["Sc", 0.8284, 0.8052, 0.938], ["Ga", 0.4843, 0.6726, 0.9444], ["Ga", 0.1483, 0.0941, 0.8057], ["O", 0.8786, 0.5784, 0.8376], ["O", 0.687, 0.5843, 0.911], ["O", 0.9986, 0.8397, 0.714], ["O", 0.8439, 0.6653, 0.9636], ["O", 0.7277, 0.0743, 0.7759], ["O", 0.9995, 0.3286, 0.7169], ["Sc", 0.5425, 0.4021, 0.9307], ["O", 0.3866, 0.8516, 0.7804], ["Sc", 0.1638, 0.6794, 0.9339], ["O", 0.6818, 0.6855, 0.7267], ["Sc", 0.8495, 0.2659, 0.7571], ["Sc", 0.6655, 0.1733, 0.932], ["Sc", 0.2131, 0.3878, 0.7627], ["O", 0.4961, 0.4945, 0.6641], ["O", 0.0203, 0.6648, 0.897], ["O", 0.4841, 0.1971, 0.8384], ["O", 0.8099, 0.3169, 0.8443]]}, "structure_after_r2scan": {"lattice_angstrom": [[9.228, 5.328, 0.0], [-9.228, 5.328, 0.0], [0.0, 0.0, 43.725]], "sites_fractional": [["Si", 0.9989, 0.4982, 0.6267], ["Si", 0.1678, 0.8333, 0.6269], ["Si", 0.0015, 0.9989, 0.6269], ["Si", 0.1676, 0.3328, 0.627], ["Si", 0.332, 0.6636, 0.6268], ["Si", 0.3352, 0.1673, 0.6282], ["Si", 0.5003, 0.4981, 0.6277], ["Si", 0.6669, 0.8312, 0.6259], ["Si", 0.5014, 0.9973, 0.6269], ["Si", 0.6651, 0.3309, 0.6267], ["Si", 0.8347, 0.6643, 0.6259], ["Si", 0.8333, 0.1649, 0.6264], ["C", 0.1657, 0.6657, 0.6128], ["C", 0.3349, 0.9999, 0.6134], ["C", 0.1677, 0.1661, 0.6131], ["C", 0.3334, 0.4988, 0.6128], ["C", 0.4993, 0.8302, 0.6125], ["C", 0.4997, 0.3319, 0.6127], ["C", 0.6674, 0.6649, 0.6127], ["C", 0.8347, 0.9992, 0.6125], ["C", 0.6668, 0.1641, 0.6125], ["C", 0.8334, 0.4979, 0.6123], ["C", 0.0017, 0.8331, 0.6125], ["C", 0.0002, 0.3323, 0.6129], ["Si", 0.1662, 0.6664, 0.5693], ["Si", 0.3337, 0.0002, 0.5696], ["Si", 0.167, 0.1667, 0.5695], ["Si", 0.3333, 0.4997, 0.5694], ["Si", 0.4997, 0.8325, 0.5692], ["Si", 0.4996, 0.3329, 0.5695], ["Si", 0.6665, 0.666, 0.5693], ["Si", 0.8337, 0.0, 0.5692], ["Si", 0.6665, 0.1659, 0.5693], ["Si", 0.8333, 0.4995, 0.5691], ["Si", 0.0005, 0.8335, 0.5692], ["Si", 0.9999, 0.3331, 0.5693], ["C", 0.1667, 0.5, 0.5549], ["C", 0.3333, 0.8333, 0.5549], ["C", 0.1667, 1.0, 0.5549], ["C", 0.3333, 0.3333, 0.5549], ["C", 0.5, 0.6667, 0.5549], ["C", 0.5, 0.1667, 0.5549], ["C", 0.6667, 0.5, 0.5549], ["C", 0.8333, 0.8333, 0.5549], ["C", 0.6667, 1.0, 0.5549], ["C", 0.8333, 0.3333, 0.5549], ["C", 0.0, 0.6667, 0.5549], ["C", 0.0, 0.1667, 0.5549], ["Si", 0.1667, 0.5, 0.5116], ["Si", 0.3333, 0.8333, 0.5116], ["Si", 0.1667, 1.0, 0.5116], ["Si", 0.3333, 0.3333, 0.5116], ["Si", 0.5, 0.6667, 0.5116], ["Si", 0.5, 0.1667, 0.5116], ["Si", 0.6667, 0.5, 0.5116], ["Si", 0.8333, 0.8333, 0.5116], ["Si", 0.6667, 1.0, 0.5116], ["Si", 0.8333, 0.3333, 0.5116], ["Si", 0.0, 0.6667, 0.5116], ["Si", 0.0, 0.1667, 0.5116], ["C", 0.1667, 0.6667, 0.4971], ["C", 0.3333, 0.0, 0.4971], ["C", 0.1667, 0.1667, 0.4971], ["C", 0.3333, 0.5, 0.4971], ["C", 0.5, 0.8333, 0.4971], ["C", 0.5, 0.3333, 0.4971], ["C", 0.6667, 0.6667, 0.4971], ["C", 0.8333, 0.0, 0.4971], ["C", 0.6667, 0.1667, 0.4971], ["C", 0.8333, 0.5, 0.4971], ["C", 0.0, 0.8333, 0.4971], ["C", 0.0, 0.3333, 0.4971], ["Si", 0.1667, 0.6667, 0.454], ["Si", 0.3333, 0.0, 0.454], ["Si", 0.1667, 0.1667, 0.454], ["Si", 0.3333, 0.5, 0.454], ["Si", 0.5, 0.8333, 0.454], ["Si", 0.5, 0.3333, 0.454], ["Si", 0.6667, 0.6667, 0.454], ["Si", 0.8333, 0.0, 0.454], ["Si", 0.6667, 0.1667, 0.454], ["Si", 0.8333, 0.5, 0.454], ["Si", 0.0, 0.8333, 0.454], ["Si", 0.0, 0.3333, 0.454], ["C", 1.0, 0.5, 0.4397], ["C", 0.1667, 0.8333, 0.4397], ["C", 0.0, 0.0, 0.4397], ["C", 0.1667, 0.3333, 0.4397], ["C", 0.3333, 0.6667, 0.4397], ["C", 0.3333, 0.1667, 0.4397], ["C", 0.5, 0.5, 0.4397], ["C", 0.6667, 0.8333, 0.4397], ["C", 0.5, 1.0, 0.4397], ["C", 0.6667, 0.3333, 0.4397], ["C", 0.8333, 0.6667, 0.4397], ["C", 0.8333, 0.1667, 0.4397], ["Si", 1.0, 0.5, 0.3964], ["Si", 0.1667, 0.8333, 0.3964], ["Si", 0.0, 0.0, 0.3964], ["Si", 0.1667, 0.3333, 0.3964], ["Si", 0.3333, 0.6667, 0.3964], ["Si", 0.3333, 0.1667, 0.3964], ["Si", 0.5, 0.5, 0.3964], ["Si", 0.6667, 0.8333, 0.3964], ["Si", 0.5, 1.0, 0.3964], ["Si", 0.6667, 0.3333, 0.3964], ["Si", 0.8333, 0.6667, 0.3964], ["Si", 0.8333, 0.1667, 0.3964], ["C", 0.1667, 0.6667, 0.382], ["C", 0.3333, 0.0, 0.382], ["C", 0.1667, 0.1667, 0.382], ["C", 0.3333, 0.5, 0.382], ["C", 0.5, 0.8333, 0.382], ["C", 0.5, 0.3333, 0.382], ["C", 0.6667, 0.6667, 0.382], ["C", 0.8333, 0.0, 0.382], ["C", 0.6667, 0.1667, 0.382], ["C", 0.8333, 0.5, 0.382], ["C", 0.0, 0.8333, 0.382], ["C", 0.0, 0.3333, 0.382], ["H", 0.1667, 0.6667, 0.3575], ["H", 0.3333, 0.0, 0.3575], ["H", 0.1667, 0.1667, 0.3575], ["H", 0.3333, 0.5, 0.3575], ["H", 0.5, 0.8333, 0.3575], ["H", 0.5, 0.3333, 0.3575], ["H", 0.6667, 0.6667, 0.3575], ["H", 0.8333, 0.0, 0.3575], ["H", 0.6667, 0.1667, 0.3575], ["H", 0.8333, 0.5, 0.3575], ["H", 0.0, 0.8333, 0.3575], ["H", 0.0, 0.3333, 0.3575], ["Si", 0.0002, 0.5006, 0.0002], ["Si", 0.1669, 0.8367, 0.9995], ["Si", 0.9972, 0.9975, 0.9983], ["Si", 0.1661, 0.3313, 0.9999], ["Si", 0.3298, 0.6672, 0.0011], ["Si", 0.3329, 0.1702, 0.9991], ["Si", 0.4985, 0.5024, 0.001], ["Si", 0.6659, 0.8328, 0.0002], ["Si", 0.4993, 0.0043, 0.9986], ["Si", 0.6663, 0.3359, 0.9986], ["Si", 0.8361, 0.6662, 0.0007], ["Si", 0.831, 0.1681, 0.0], ["C", 0.1652, 0.6688, 0.0142], ["C", 0.3335, 0.0026, 0.0137], ["C", 0.1647, 0.1648, 0.0137], ["C", 0.3316, 0.501, 0.0146], ["C", 0.4993, 0.8355, 0.0133], ["C", 0.5002, 0.3362, 0.0137], ["C", 0.6672, 0.6676, 0.0146], ["C", 0.8315, 0.0007, 0.0134], ["C", 0.665, 0.1685, 0.0138], ["C", 0.8333, 0.4984, 0.0142], ["C", 0.0012, 0.8348, 0.0145], ["C", 0.9995, 0.3334, 0.0143], ["Si", 0.1661, 0.667, 0.0576], ["Si", 0.3332, 0.0005, 0.0571], ["Si", 0.166, 0.1656, 0.057], ["Si", 0.3328, 0.4999, 0.0577], ["Si", 0.5001, 0.8342, 0.0572], ["Si", 0.5002, 0.3338, 0.0572], ["Si", 0.6669, 0.6668, 0.0576], ["Si", 0.8331, 1.0, 0.0571], ["Si", 0.6661, 0.167, 0.0571], ["Si", 0.8332, 0.4991, 0.0574], ["Si", 0.0008, 0.834, 0.0573], ["Si", 0.9997, 0.3331, 0.0574], ["C", 0.1667, 0.5, 0.0719], ["C", 0.3333, 0.8333, 0.0719], ["C", 0.1667, 1.0, 0.0719], ["C", 0.3333, 0.3333, 0.0719], ["C", 0.5, 0.6667, 0.0719], ["C", 0.5, 0.1667, 0.0719], ["C", 0.6667, 0.5, 0.0719], ["C", 0.8333, 0.8333, 0.0719], ["C", 0.6667, 1.0, 0.0719], ["C", 0.8333, 0.3333, 0.0719], ["C", 0.0, 0.6667, 0.0719], ["C", 0.0, 0.1667, 0.0719], ["Si", 0.1667, 0.5, 0.1152], ["Si", 0.3333, 0.8333, 0.1152], ["Si", 0.1667, 1.0, 0.1152], ["Si", 0.3333, 0.3333, 0.1152], ["Si", 0.5, 0.6667, 0.1152], ["Si", 0.5, 0.1667, 0.1152], ["Si", 0.6667, 0.5, 0.1152], ["Si", 0.8333, 0.8333, 0.1152], ["Si", 0.6667, 1.0, 0.1152], ["Si", 0.8333, 0.3333, 0.1152], ["Si", 0.0, 0.6667, 0.1152], ["Si", 0.0, 0.1667, 0.1152], ["C", 0.1667, 0.6667, 0.1296], ["C", 0.3333, 0.0, 0.1296], ["C", 0.1667, 0.1667, 0.1296], ["C", 0.3333, 0.5, 0.1296], ["C", 0.5, 0.8333, 0.1296], ["C", 0.5, 0.3333, 0.1296], ["C", 0.6667, 0.6667, 0.1296], ["C", 0.8333, 0.0, 0.1296], ["C", 0.6667, 0.1667, 0.1296], ["C", 0.8333, 0.5, 0.1296], ["C", 0.0, 0.8333, 0.1296], ["C", 0.0, 0.3333, 0.1296], ["Si", 0.1667, 0.6667, 0.1728], ["Si", 0.3333, 0.0, 0.1728], ["Si", 0.1667, 0.1667, 0.1728], ["Si", 0.3333, 0.5, 0.1728], ["Si", 0.5, 0.8333, 0.1728], ["Si", 0.5, 0.3333, 0.1728], ["Si", 0.6667, 0.6667, 0.1728], ["Si", 0.8333, 0.0, 0.1728], ["Si", 0.6667, 0.1667, 0.1728], ["Si", 0.8333, 0.5, 0.1728], ["Si", 0.0, 0.8333, 0.1728], ["Si", 0.0, 0.3333, 0.1728], ["C", 1.0, 0.5, 0.187], ["C", 0.1667, 0.8333, 0.187], ["C", 0.0, 0.0, 0.187], ["C", 0.1667, 0.3333, 0.187], ["C", 0.3333, 0.6667, 0.187], ["C", 0.3333, 0.1667, 0.187], ["C", 0.5, 0.5, 0.187], ["C", 0.6667, 0.8333, 0.187], ["C", 0.5, 1.0, 0.187], ["C", 0.6667, 0.3333, 0.187], ["C", 0.8333, 0.6667, 0.187], ["C", 0.8333, 0.1667, 0.187], ["Si", 1.0, 0.5, 0.2303], ["Si", 0.1667, 0.8333, 0.2303], ["Si", 0.0, 0.0, 0.2303], ["Si", 0.1667, 0.3333, 0.2303], ["Si", 0.3333, 0.6667, 0.2303], ["Si", 0.3333, 0.1667, 0.2303], ["Si", 0.5, 0.5, 0.2303], ["Si", 0.6667, 0.8333, 0.2303], ["Si", 0.5, 1.0, 0.2303], ["Si", 0.6667, 0.3333, 0.2303], ["Si", 0.8333, 0.6667, 0.2303], ["Si", 0.8333, 0.1667, 0.2303], ["C", 0.1667, 0.6667, 0.2448], ["C", 0.3333, 0.0, 0.2448], ["C", 0.1667, 0.1667, 0.2448], ["C", 0.3333, 0.5, 0.2448], ["C", 0.5, 0.8333, 0.2448], ["C", 0.5, 0.3333, 0.2448], ["C", 0.6667, 0.6667, 0.2448], ["C", 0.8333, 0.0, 0.2448], ["C", 0.6667, 0.1667, 0.2448], ["C", 0.8333, 0.5, 0.2448], ["C", 0.0, 0.8333, 0.2448], ["C", 0.0, 0.3333, 0.2448], ["H", 0.1667, 0.6667, 0.2692], ["H", 0.3333, 0.0, 0.2692], ["H", 0.1667, 0.1667, 0.2692], ["H", 0.3333, 0.5, 0.2692], ["H", 0.5, 0.8333, 0.2692], ["H", 0.5, 0.3333, 0.2692], ["H", 0.6667, 0.6667, 0.2692], ["H", 0.8333, 0.0, 0.2692], ["H", 0.6667, 0.1667, 0.2692], ["H", 0.8333, 0.5, 0.2692], ["H", 0.0, 0.8333, 0.2692], ["H", 0.0, 0.3333, 0.2692], ["O", 0.7559, 0.7627, 0.833], ["O", 0.6406, 0.0229, 0.8992], ["Sc", 0.6706, 0.3761, 0.8255], ["Sc", 0.174, 0.4972, 0.6944], ["O", 0.5766, 0.4488, 0.7893], ["Sc", 0.1911, 0.8043, 0.7602], ["O", 0.1627, 0.328, 0.9629], ["Sc", 0.5637, 0.6053, 0.8177], ["O", 0.2056, 0.1598, 0.841], ["O", 0.1456, 0.4904, 0.9073], ["O", 0.594, 0.4821, 0.8494], ["Sc", 0.3407, 0.8294, 0.6923], ["O", 0.4303, 0.6491, 0.8446], ["O", 0.6692, 0.3263, 0.6634], ["O", 0.3153, 0.9595, 0.7236], ["O", 0.8285, 0.1797, 0.9623], ["O", 0.0022, 0.9967, 0.665], ["O", 0.8453, 0.4936, 0.7183], ["O", 0.5009, 0.0183, 0.9607], ["Sc", 0.9707, 0.7411, 0.8109], ["O", 0.3553, 0.5606, 0.7825], ["O", 0.0384, 0.8627, 0.8478], ["O", 0.0153, 0.5031, 0.9622], ["O", 0.9971, 0.4955, 0.6653], ["O", 0.4923, 0.5112, 0.9627], ["Sc", 0.387, 0.3514, 0.6966], ["O", 0.8652, 0.6934, 0.7715], ["Sc", 0.519, 0.0165, 0.7506], ["Sc", 0.0321, 0.0198, 0.8712], ["Sc", 0.1798, 0.839, 0.8744], ["O", 0.4724, 0.1347, 0.7783], ["O", 0.3686, 0.3682, 0.8964], ["O", 0.8469, 0.6694, 0.6635], ["Sc", 0.0083, 0.1615, 0.6946], ["O", 0.0988, 0.6481, 0.794], ["O", 0.1681, 0.6666, 0.7171], ["O", 0.2191, 0.031, 0.8939], ["Sc", 0.9931, 0.6603, 0.6945], ["Sc", 0.4998, 0.6805, 0.7471], ["O", 0.6577, 0.8156, 0.9615], ["O", 0.1826, 0.1788, 0.7149], ["Sc", 0.9773, 0.4692, 0.8775], ["Sc", 0.382, 0.218, 0.8712], ["O", 0.8977, 0.0822, 0.853], ["Sc", 0.7225, 0.5095, 0.7514], ["Ga", 0.7719, 0.139, 0.8688], ["O", 0.3298, 0.1667, 0.6659], ["O", 0.3177, 0.6604, 0.6645], ["Sc", 0.2917, 0.6703, 0.8153], ["Sc", 0.4835, 0.8494, 0.8787], ["Sc", 0.97, 0.442, 0.8117], ["Sc", 0.8425, 0.8556, 0.7561], ["Sc", 0.8075, 0.3276, 0.6917], ["Sc", 0.767, 0.9528, 0.8161], ["Sc", 0.3137, 0.5059, 0.8806], ["Sc", 0.8025, 0.7944, 0.6911], ["Sc", 0.1827, 0.0073, 0.6968], ["O", 0.3293, 0.847, 0.8437], ["Sc", 0.67, 0.9911, 0.6924], ["O", 0.3263, 0.4915, 0.7217], ["Sc", 0.4818, 0.017, 0.8165], ["O", 0.8356, 0.9813, 0.7157], ["O", 0.3198, 0.8438, 0.9072], ["O", 0.9471, 0.0066, 0.7894], ["O", 0.2565, 0.242, 0.7778], ["O", 0.1803, 0.8401, 0.9614], ["O", 0.8807, 0.8568, 0.8953], ["O", 0.3282, 0.6685, 0.9628], ["O", 0.6904, 0.1569, 0.7211], ["O", 0.6497, 0.7842, 0.7803], ["O", 0.3416, 0.1777, 0.9619], ["Ga", 0.4389, 0.2792, 0.7691], ["O", 0.9775, 0.9776, 0.9615], ["O", 0.5064, 0.8478, 0.7206], ["O", 0.5042, 0.9831, 0.6646], ["O", 0.4627, 0.6788, 0.9046], ["O", 0.8341, 0.1634, 0.665], ["O", 0.0218, 0.3293, 0.7826], ["O", 0.1715, 0.8355, 0.6655], ["O", 0.6611, 0.3348, 0.9609], ["O", 0.5122, 0.3551, 0.731], ["O", 0.1632, 0.334, 0.6651], ["O", 0.1474, 0.9226, 0.7877], ["Sc", 0.3306, 0.0263, 0.9341], ["O", 0.1336, 0.5101, 0.8445], ["Sc", 0.0134, 0.3345, 0.9398], ["Sc", 0.7892, 0.6621, 0.8721], ["O", 0.675, 0.8385, 0.6636], ["O", 0.5063, 0.2042, 0.9098], ["O", 0.7927, 0.3855, 0.7815], ["O", 0.6163, 0.9745, 0.8412], ["O", 0.8605, 0.2858, 0.9038], ["Sc", 0.8295, 0.8037, 0.9384], ["Ga", 0.4843, 0.6678, 0.945], ["Ga", 0.14, 0.0824, 0.8027], ["O", 0.8799, 0.5611, 0.8393], ["O", 0.6878, 0.5781, 0.9111], ["O", 0.9934, 0.8316, 0.7156], ["O", 0.8421, 0.6636, 0.9641], ["O", 0.6871, 0.0666, 0.7812], ["O", 0.0029, 0.3249, 0.7182], ["Sc", 0.5398, 0.396, 0.9304], ["O", 0.3812, 0.8448, 0.7798], ["Sc", 0.1634, 0.6739, 0.9339], ["O", 0.6796, 0.6792, 0.7273], ["Sc", 0.8343, 0.2437, 0.7594], ["Sc", 0.6666, 0.1702, 0.9329], ["Sc", 0.2022, 0.38, 0.7606], ["O", 0.4966, 0.4943, 0.6646], ["O", 0.0273, 0.6605, 0.8967], ["O", 0.5058, 0.1847, 0.8404], ["O", 0.8181, 0.3034, 0.8444]]}, "definitions": "The barrier for holes is the channel's valence edge less the insulator's, and that for electrons is the insulator's conduction edge less the channel's. By our own rule, the glass's valence edge passes over one filled level for every 20 anions, which in oxides usually puts it 0.2 to 0.7 eV under the highest, and with nitrogen can put it further. Its conduction edge passes over up to as many empty levels that are spread over fewer than ten atoms.", "run_times": ["r²SCAN and HSE06 on the channel's crystal (8 atoms): 8 s on 16 vCPUs (Intel Xeon).", "melt, quench and vibrations of the glass with PET-MAD, 6 runs (105 atoms): 1,717 to 2,238 s each on 4 vCPUs (AMD EPYC).", "r²SCAN relaxation of the glass in the DFT code, 6 runs (105 atoms): 118 to 232 s each on 16 vCPUs (AMD EPYC, Intel Xeon).", "levels of the glass in the DFT code, once with HSE06 and twice with dielectric-dependent PBE0, 6 runs (105 atoms): 243 to 508 s each on 16 vCPUs (AMD EPYC, Intel Xeon).", "melt and quench of the insulator on the channel with PET-MAD, 10 runs (280 atoms): 1,095 to 1,668 s each on 16 vCPUs (AMD EPYC).", "r²SCAN relaxation of the stack in the DFT code, 10 runs (376 atoms): 184 to 478 s each on 16 vCPUs (Intel Xeon)."]}